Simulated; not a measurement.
{"material": "amorphous SiO₂/largely crystalline HfO₂ with an oxide layer of 75% Lu and 25% Ga", "family": "dipole layers between amorphous silica and largely crystalline hafnia", "design": {"dopant": "Ga", "codopant": "Lu", "share": 75}, "added_cations_1e14_per_cm2": {"Ga": 1.81, "Lu": 5.44}, "method": "Learned potentials made this structure. NEP89 quenched the two films, and PET-MAD relaxed them, and then, with every mass set to 25 u, melted the middle of the stack at 5000 K, held it at 3200 K for 4.5 ps, cooled it to 1400 K in 9 ps and then to 100 K, and relaxed it. r²SCAN at 500 eV (PAW, Γ point, dipole correction) then relaxed it for up to 12 steps, towards 0.12 eV/Å. Atoms tagged 0 stayed where the potentials put them, and those tagged 2 moved as one body. The undoped stacks' and crystalline oxides' values were calculated beforehand in the DFT code, with the same PAW files. A threshold shift is the vacuum step of a blank, which is the same stack with a layer of HfO₂, less this stack's.", "check_against_measurements": "This method missed its check: for six elements, differences between mean shifts were 0.32 V off, where 0.25 was allowed and predicting no change gives 0.44. That supports a large change's direction, and not its size. The other quantities are unchecked. No measured shift was compared for Ga. No measured shift was compared for Lu.", "limits": "There is no silicon channel, gate metal or fixed charge, and the layer was put at the interface by hand. The potentials have no explicit long-range electrostatics. PET-MAD's energies favour large dipoles more than r²SCAN's do, so it probably exaggerates differences between layers. The slab's free faces can set its gap. The melt's height is fixed by an assumed volume for each oxide, which the added thickness mostly repeats.", "note": "This is one small glass. Its step scatters from glass to glass by 0.6 to 1.2 V, depending on the layer, so only the mean of many is a prediction. A state's shares are as the DFT code divides it among the atoms, and another division would give other shares.", "zero_of_the_shifts": "The blank only adds HfO₂ to HfO₂, which should shift nothing, yet its vacuum step lies 0.26 ± 0.05 V from that of the stack with no layer, for an unknown cause. So the zero of these shifts is unsure by about that much, and those from the blank were mostly more negative than the measured ones. This layer's mean shift is negative from the blank and positive from the stack with no layer, so the calculation doesn't show which way it moves a threshold.", "threshold_shift_of_all_cells_V": {"mean": -0.138, "standard_error": 0.07, "cells": 128, "mean_from_the_stack_with_no_layer": 0.127}, "r2SCAN": {"vacuum_step_hafnia_less_silica_eV": -1.24, "slab_gap_eV": 4.203, "highest_filled_state_shares": {"O": 0.95, "Si": 0.0, "Hf": 0.04, "Lu": 0.01, "Ga": 0.0}, "lowest_empty_state_shares": {"O": 0.57, "Si": 0.03, "Hf": 0.3, "Lu": 0.07, "Ga": 0.04}, "threshold_shift_V": -0.621, "largest_force_left_eV_per_angstrom": 0.227, "dopants": {"Ga": {"effective_coordination_number": 4.27, "oxygen_bond_angstrom": 1.875, "share_of_its_oxygens_on_Si": 0.44, "share_of_its_oxygens_on_Hf": 0.33}, "Lu": {"effective_coordination_number": 5.39, "oxygen_bond_angstrom": 2.221, "share_of_its_oxygens_on_Si": 0.31, "share_of_its_oxygens_on_Hf": 0.62}}, "Si_O_Si_bridges": 41, "oxygens_on_one_Si": 14, "O_O_bonds": 0}, "structure_from_the_learned_potentials": {"cell_angstrom": [10.5, 10.5, 29.0], "elements": "O O O O Si O Si O O O O O Si O O Si Si Si O Si Si O O O Si O Si O O Si O O O Si O O O O O Si Si O O Si O O O O O Si Si O O O O O O Si Si O Si O O O Si Si O O Si O O Si O Hf Hf O O O O O O O O O O O O Hf O O Hf Hf O O O Hf Hf O O Hf O Hf Hf O Hf Hf Hf Hf O O Hf O Hf O O O O O O O O O O Hf O O O O Hf Hf Hf Hf O O O O Hf O Hf O O Hf O O O O O Lu O Lu O Ga O O Lu Lu O Lu Ga O O O Lu O", "tags": "01001111001000010100011011110001001000001110110010001011111100011010110121211222221112211222122211121112112111222212111121112122211212222221211111111111111111111111", "positions_angstrom": [[7.958, 3.794, 7.653], [6.073, 8.638, 10.161], [5.118, 6.359, 5.353], [9.864, 5.05, 6.102], [2.865, 9.715, 9.557], [0.527, 2.842, 9.52], [2.439, 3.417, 11.448], [3.895, 3.444, 12.196], [9.252, 0.925, 7.804], [0.346, 1.408, 5.671], [1.618, 2.0, 11.645], [6.62, 9.999, 7.667], [1.799, 3.466, 8.615], [5.679, 4.941, 7.442], [5.818, 0.955, 5.494], [9.329, 7.389, 12.328], [1.825, 1.175, 6.349], [5.16, 2.675, 12.862], [1.164, 7.209, 6.56], [4.845, 2.131, 6.045], [5.746, 4.946, 5.809], [7.541, 0.705, 9.841], [5.802, 1.638, 11.734], [1.703, 10.051, 6.354], [0.861, 1.436, 10.279], [6.462, 3.264, 9.711], [8.136, 3.024, 13.064], [7.772, 6.832, 12.277], [5.318, 7.782, 7.683], [0.31, 5.913, 7.134], [3.46, 8.271, 6.008], [7.582, 9.452, 15.281], [8.858, 8.914, 8.833], [5.643, 9.071, 8.616], [3.001, 9.026, 10.994], [2.117, 8.838, 8.433], [7.311, 4.863, 5.344], [4.976, 3.59, 5.293], [1.847, 2.175, 7.637], [2.095, 8.552, 6.835], [9.045, 7.374, 9.312], [9.492, 8.745, 13.198], [4.638, 2.056, 14.246], [9.296, 1.217, 6.175], [6.503, 3.737, 13.092], [2.845, 3.732, 9.849], [4.357, 10.012, 8.934], [9.771, 6.56, 8.159], [7.675, 6.509, 9.383], [6.4, 3.652, 8.126], [5.002, 7.804, 6.083], [8.697, 2.614, 5.599], [5.572, 8.248, 13.853], [8.28, 0.032, 5.625], [10.075, 0.44, 10.253], [2.647, 1.92, 16.312], [1.431, 4.507, 12.11], [8.913, 0.06, 9.148], [3.825, 1.236, 15.438], [9.774, 7.49, 10.762], [6.719, 10.214, 6.03], [3.318, 1.574, 5.771], [5.481, 2.404, 7.555], [10.057, 0.737, 20.028], [6.571, 8.22, 15.132], [8.514, 4.124, 6.156], [2.078, 0.604, 9.626], [6.064, 8.851, 5.405], [7.003, 2.016, 10.629], [8.239, 2.592, 11.512], [1.253, 4.799, 7.866], [0.35, 4.849, 13.29], [6.232, 2.428, 21.884], [9.506, 9.241, 15.129], [7.697, 2.425, 23.276], [4.846, 0.657, 20.026], [10.167, 4.184, 20.065], [0.979, 5.928, 21.887], [0.979, 9.432, 21.883], [0.982, 2.431, 21.893], [8.955, 9.441, 21.686], [3.743, 7.682, 23.642], [4.464, 5.168, 14.872], [10.292, 2.568, 17.827], [9.458, 3.95, 13.353], [6.549, 4.174, 23.706], [3.706, 9.442, 21.687], [3.75, 9.082, 16.234], [7.375, 6.792, 15.014], [3.741, 4.18, 23.653], [5.119, 7.676, 22.177], [7.702, 5.925, 23.275], [9.871, 7.501, 16.061], [1.304, 7.681, 23.695], [8.957, 2.429, 21.694], [5.113, 0.678, 22.176], [2.745, 5.623, 15.626], [4.652, 9.34, 18.23], [7.548, 7.694, 19.93], [10.363, 0.681, 22.178], [2.391, 0.843, 19.278], [8.75, 9.496, 19.551], [3.243, 9.477, 19.6], [6.554, 7.676, 23.702], [6.086, 7.727, 18.476], [6.048, 0.644, 18.266], [7.702, 9.43, 23.272], [3.717, 2.447, 19.612], [7.229, 9.438, 18.105], [10.192, 0.505, 15.721], [2.451, 5.928, 23.272], [6.229, 9.427, 21.887], [2.45, 2.429, 23.281], [8.989, 4.18, 23.65], [4.834, 4.231, 20.097], [1.297, 0.678, 23.705], [10.059, 9.514, 18.012], [4.826, 7.589, 20.086], [8.151, 4.328, 16.198], [9.994, 5.782, 18.013], [8.988, 0.678, 23.651], [2.35, 7.619, 19.506], [4.892, 5.954, 18.042], [8.675, 6.006, 19.62], [6.546, 0.678, 23.701], [7.478, 6.303, 17.848], [3.739, 0.681, 23.649], [1.301, 4.182, 23.707], [10.366, 7.681, 22.174], [8.762, 2.291, 19.552], [3.572, 5.874, 19.519], [10.365, 4.178, 22.181], [7.516, 0.744, 19.831], [8.956, 5.931, 21.69], [8.993, 7.682, 23.643], [3.709, 5.926, 21.69], [2.45, 9.433, 23.271], [3.706, 2.433, 21.695], [5.114, 4.174, 22.181], [5.032, 2.509, 18.131], [6.23, 5.924, 21.89], [0.737, 4.243, 18.4], [10.074, 7.651, 19.962], [5.559, 8.045, 16.373], [3.226, 10.341, 14.783], [2.741, 7.526, 15.467], [5.143, 6.597, 11.716], [8.852, 2.302, 16.032], [10.318, 6.339, 13.046], [6.383, 4.222, 17.857], [2.122, 5.601, 17.564], [8.628, 6.099, 16.347], [7.575, 2.008, 17.666], [2.207, 9.341, 17.517], [0.706, 7.703, 18.033], [5.957, 5.867, 13.613], [8.029, 1.9, 14.156], [4.758, 8.688, 11.931], [6.656, 6.876, 10.753], [4.978, 0.498, 16.381], [2.371, 4.003, 19.507], [7.705, 4.14, 19.484], [1.023, 0.675, 17.505], [1.152, 4.808, 14.7]]}, "structure_after_r2SCAN": {"cell_angstrom": [10.5, 10.5, 29.0], "elements": "O O O O Si O Si O O O O O Si O O Si Si Si O Si Si O O O Si O Si O O Si O O O Si O O O O O Si Si O O Si O O O O O Si Si O O O O O O Si Si O Si O O O Si Si O O Si O O Si O Hf Hf O O O O O O O O O O O O Hf O O Hf Hf O O O Hf Hf O O Hf O Hf Hf O Hf Hf Hf Hf O O Hf O Hf O O O O O O O O O O Hf O O O O Hf Hf Hf Hf O O O O Hf O Hf O O Hf O O O O O Lu O Lu O Ga O O Lu Lu O Lu Ga O O O Lu O", "tags": "01001111001000010100011011110001001000001110110010001011111100011010110121211222221112211222122211121112112111222212111121112122211212222221211111111111111111111111", "positions_angstrom": [[7.958, 3.794, 7.653], [6.041, 8.692, 10.182], [5.118, 6.359, 5.353], [9.864, 5.05, 6.102], [2.877, 9.707, 9.553], [0.558, 2.845, 9.549], [2.56, 3.385, 11.375], [4.019, 3.431, 12.116], [9.252, 0.925, 7.804], [0.346, 1.408, 5.671], [1.722, 1.984, 11.622], [6.62, 9.999, 7.667], [1.799, 3.466, 8.615], [5.679, 4.941, 7.442], [5.818, 0.955, 5.494], [9.408, 7.297, 12.256], [1.825, 1.175, 6.349], [5.325, 2.694, 12.734], [1.164, 7.209, 6.56], [4.845, 2.131, 6.045], [5.746, 4.946, 5.809], [7.576, 0.682, 9.787], [5.906, 1.614, 11.644], [1.703, 10.051, 6.354], [0.907, 1.426, 10.281], [6.479, 3.272, 9.698], [8.272, 2.982, 12.915], [7.857, 6.744, 12.186], [5.318, 7.782, 7.683], [0.31, 5.913, 7.134], [3.46, 8.271, 6.008], [7.908, 9.369, 15.28], [8.858, 8.914, 8.833], [5.643, 9.071, 8.616], [2.99, 9.034, 10.99], [2.117, 8.838, 8.433], [7.311, 4.863, 5.344], [4.976, 3.59, 5.293], [1.847, 2.175, 7.637], [2.095, 8.552, 6.835], [9.032, 7.367, 9.298], [9.616, 8.646, 13.123], [4.892, 2.044, 14.122], [9.296, 1.217, 6.175], [6.667, 3.738, 12.942], [2.922, 3.692, 9.776], [4.357, 10.012, 8.934], [9.771, 6.56, 8.159], [7.633, 6.562, 9.376], [6.4, 3.652, 8.126], [5.002, 7.804, 6.083], [8.697, 2.614, 5.599], [5.951, 8.233, 13.753], [8.28, 0.032, 5.625], [10.117, 0.43, 10.249], [2.862, 1.432, 15.955], [1.567, 4.513, 11.98], [8.955, 0.045, 9.141], [4.145, 0.975, 15.096], [9.843, 7.441, 10.7], [6.719, 10.214, 6.03], [3.318, 1.574, 5.771], [5.481, 2.404, 7.555], [10.284, 0.57, 19.773], [6.923, 8.142, 15.024], [8.514, 4.124, 6.156], [2.104, 0.607, 9.59], [6.064, 8.851, 5.405], [7.081, 2.008, 10.544], [8.36, 2.593, 11.357], [1.253, 4.799, 7.866], [0.491, 4.77, 13.174], [6.44, 2.268, 21.646], [9.808, 9.112, 15.042], [7.905, 2.266, 23.039], [5.095, 0.498, 19.786], [10.415, 4.02, 19.82], [1.187, 5.768, 21.65], [1.187, 9.273, 21.646], [1.19, 2.272, 21.656], [9.163, 9.282, 21.448], [3.951, 7.522, 23.405], [4.73, 4.965, 14.814], [10.572, 2.424, 17.568], [9.646, 3.81, 13.25], [6.757, 4.014, 23.468], [3.914, 9.283, 21.45], [4.074, 8.902, 15.94], [7.7, 6.709, 14.863], [3.949, 4.02, 23.416], [5.327, 7.517, 21.94], [7.91, 5.765, 23.038], [10.223, 7.313, 15.847], [1.512, 7.521, 23.458], [9.165, 2.269, 21.457], [5.321, 0.519, 21.938], [2.983, 5.512, 15.396], [4.877, 9.183, 17.972], [7.769, 7.522, 19.737], [10.571, 0.521, 21.941], [2.657, 0.648, 19.002], [8.992, 9.342, 19.309], [3.505, 9.296, 19.373], [6.762, 7.516, 23.464], [6.325, 7.564, 18.282], [6.296, 0.494, 18.031], [7.91, 9.27, 23.035], [3.967, 2.28, 19.376], [7.452, 9.276, 17.936], [10.476, 0.419, 15.457], [2.659, 5.768, 23.035], [6.437, 9.268, 21.65], [2.658, 2.27, 23.044], [9.197, 4.02, 23.412], [5.041, 4.057, 19.868], [1.505, 0.518, 23.467], [10.256, 9.359, 17.699], [5.029, 7.46, 19.858], [8.41, 4.192, 15.989], [10.22, 5.631, 17.786], [9.196, 0.518, 23.413], [2.585, 7.472, 19.261], [5.146, 5.786, 17.846], [8.895, 5.851, 19.39], [6.754, 0.519, 23.464], [7.73, 6.167, 17.624], [3.947, 0.521, 23.412], [1.509, 4.022, 23.47], [10.574, 7.521, 21.936], [9.001, 2.136, 19.301], [3.803, 5.705, 19.283], [10.573, 4.018, 21.944], [7.746, 0.613, 19.593], [9.164, 5.771, 21.452], [9.201, 7.522, 23.406], [3.917, 5.766, 21.452], [2.658, 9.273, 23.034], [3.914, 2.273, 21.458], [5.322, 4.015, 21.943], [5.265, 2.344, 17.872], [6.438, 5.764, 21.653], [0.956, 4.1, 18.154], [10.296, 7.515, 19.716], [5.849, 7.859, 16.203], [3.807, 10.074, 14.235], [3.166, 7.375, 15.0], [5.146, 6.668, 11.778], [9.113, 2.162, 15.765], [10.391, 6.231, 12.962], [6.65, 4.064, 17.55], [2.36, 5.524, 17.317], [8.928, 5.956, 16.142], [7.832, 1.846, 17.414], [2.433, 9.113, 17.116], [0.939, 7.548, 17.808], [6.132, 5.862, 13.524], [8.121, 1.821, 13.964], [4.663, 8.794, 12.126], [6.622, 6.986, 10.758], [5.263, 0.277, 16.097], [2.62, 3.822, 19.184], [7.946, 3.982, 19.212], [1.29, 0.498, 17.246], [1.34, 4.684, 14.557]]}, "run_times": ["melt and quench of 2 cells with the learned potential PET-MAD, 64 runs (164 atoms): 2,304 to 6,166 s each on 4 vCPUs (AMD EPYC, Intel Xeon).", "r²SCAN relaxation, 128 runs (164 atoms): 111 to 1,505 s each on 16 vCPUs (AMD EPYC, Intel Xeon).", "HSE06 single point, 4 runs (164 atoms): 470 to 1,416 s each on 16 vCPUs (AMD EPYC, Intel Xeon)."]}